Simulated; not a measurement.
{"material": "amorphous SiO₂/largely crystalline HfO₂ with an oxide layer of 50% Be and 50% P, at 3.6×10¹⁴ cations/cm²", "family": "thinner and thicker dipole layers between amorphous silica and largely crystalline hafnia", "design": {"dopant": "P", "codopant": "Be", "share": 50, "cations": 4}, "added_cations_1e14_per_cm2": {"Be": 1.81, "P": 1.81}, "method": "Learned potentials made this structure. NEP89 quenched the two films, and PET-MAD relaxed them, and then, with every mass set to 25 u, melted the middle of the stack at 5000 K, held it at 3200 K for 4.5 ps, cooled it to 1400 K in 9 ps and then to 100 K, and relaxed it. r²SCAN at 500 eV (PAW, Γ point, dipole correction) then relaxed it for up to 12 steps, towards 0.12 eV/Å. Atoms tagged 0 stayed where the potentials put them, and those tagged 2 moved as one body. The undoped stacks' and crystalline oxides' values were calculated beforehand in the DFT code, with the same PAW files. A threshold shift is the vacuum step of a blank, which is the same stack with a layer of HfO₂, less this stack's. In trials with P alone, at eight cations a cell, no chain of bonds joined the silica to the hafnia in 3 of 16 cells. The shift of such a cell is that of two separate faces with the oxide between them, and not of a bonded gate stack. The blank's layer has as many cations as this one. What HSE06 adds to the blank is taken from a blank with eight. No cell was tested for whether bonds still join the silica to the hafnia.", "check_against_measurements": "At this dose the method failed its check. With La, Al and Y, mean shifts from the blank were 0.165 V off, where predicting no shift gives 0.166, though the three came out in the measured order. From the stack with no layer, which wasn't the check's zero, they were 0.05 V off. The measured values were interpolated or scaled from other doses, and the other elements and quantities are unchecked at this one. No measured shift was compared for Be. No measured shift was compared for P.", "limits": "There is no silicon channel, gate metal or fixed charge, and the layer was put at the interface by hand. The potentials have no explicit long-range electrostatics. PET-MAD's energies favour large dipoles more than r²SCAN's do, so it probably exaggerates differences between layers. The slab's free faces can set its gap. The melt's height is fixed by an assumed volume for each oxide, which the added thickness mostly repeats.", "note": "This is one small glass. Its step scatters from glass to glass by 0.6 to 1.2 V, depending on the layer, so only the mean of many is a prediction. A state's shares are as the DFT code divides it among the atoms, and another division would give other shares.", "zero_of_the_shifts": "The blank only adds HfO₂ to HfO₂, which should shift nothing, yet its vacuum step lies 0.21 ± 0.05 V from that of the stack with no layer, for an unknown cause. So the zero of these shifts is unsure by about that much, and those from the blank were mostly more negative than the measured ones. This layer's mean shift is negative from the blank and positive from the stack with no layer, so the calculation doesn't show which way it moves a threshold.", "threshold_shift_of_all_cells_V": {"mean": -0.17, "standard_error": 0.089, "cells": 127, "mean_from_the_stack_with_no_layer": 0.041}, "r2SCAN": {"vacuum_step_hafnia_less_silica_eV": -1.051, "slab_gap_eV": 4.271, "highest_filled_state_shares": {"O": 0.96, "Si": 0.0, "Hf": 0.04, "P": 0.0, "Be": 0.0}, "lowest_empty_state_shares": {"O": 0.38, "Si": 0.0, "Hf": 0.61, "P": 0.0, "Be": 0.0}, "threshold_shift_V": -0.137, "largest_force_left_eV_per_angstrom": 0.065, "dopants": {"Be": {"effective_coordination_number": 3.31, "oxygen_bond_angstrom": 1.571, "share_of_its_oxygens_on_Si": 0.29, "share_of_its_oxygens_on_Hf": 0.43}, "P": {"effective_coordination_number": 3.95, "oxygen_bond_angstrom": 1.535, "share_of_its_oxygens_on_Si": 0.25, "share_of_its_oxygens_on_Hf": 0.5}}, "Si_O_Si_bridges": 43, "oxygens_on_one_Si": 10, "O_O_bonds": 0}, "structure_from_the_learned_potentials": {"cell_angstrom": [10.5, 10.5, 28.0], "elements": "O O O O O O Si O O O O O Si Si O O Si O O Si O O Si Si O O O Si O Si Si O O O O O Si O O O Si O O Si Si Si O Si Si Si Si Si O O Si Si O O O O O Si O O Si O O O O O O O Hf O Hf Hf O Hf Hf Hf O Hf O O O O O O O Hf Hf O Hf Hf O O O O Hf O O O Hf O O O O Hf O O O O O Hf O O O Hf Hf Hf O Hf O O O Hf Hf O O O O O O O O O O Hf Hf O O O Hf O P O P O O Be O O Be O O", "tags": "11011101000011110100001111110101011001101010001011111001111110011000000121112121222212212121211121221121211211122111211112222122112212222121112211111111111", "positions_angstrom": [[9.664, 3.62, 11.805], [3.302, 0.368, 10.911], [5.738, 10.232, 6.388], [7.966, 3.459, 13.762], [3.622, 5.577, 13.081], [5.017, 2.191, 9.981], [6.43, 6.566, 7.616], [1.148, 7.646, 9.488], [1.25, 0.537, 7.501], [0.655, 1.933, 5.381], [3.642, 8.702, 6.826], [6.142, 5.999, 9.138], [7.696, 1.933, 14.326], [4.838, 6.4, 10.08], [10.05, 1.366, 9.214], [4.146, 8.092, 13.743], [0.728, 7.141, 8.017], [2.338, 2.076, 9.374], [9.621, 7.134, 5.471], [8.644, 1.46, 8.356], [10.139, 5.967, 7.775], [3.02, 0.403, 5.708], [3.566, 4.676, 14.503], [0.582, 3.085, 12.43], [8.176, 5.852, 12.379], [6.823, 0.686, 11.047], [9.866, 7.514, 11.205], [2.672, 5.369, 11.691], [0.461, 9.756, 5.276], [8.192, 4.16, 12.312], [0.999, 1.764, 8.538], [3.73, 5.209, 10.478], [2.16, 6.698, 7.365], [7.714, 8.728, 12.034], [6.997, 3.48, 11.391], [4.944, 6.432, 6.902], [1.363, 0.512, 5.885], [7.603, 2.393, 9.178], [1.02, 1.57, 12.003], [7.773, 0.113, 8.13], [3.729, 1.242, 9.611], [8.379, 9.39, 5.959], [8.713, 1.653, 15.534], [7.14, 9.61, 7.016], [4.124, 10.233, 6.766], [3.674, 7.267, 7.537], [8.032, 0.682, 13.276], [10.28, 2.947, 6.366], [0.934, 7.906, 11.054], [8.714, 7.439, 12.323], [2.097, 0.294, 12.029], [6.599, 2.199, 10.425], [1.886, 6.782, 11.758], [0.056, 8.493, 7.422], [9.87, 8.713, 5.969], [7.133, 10.235, 12.325], [1.724, 4.104, 11.863], [4.762, 5.117, 15.428], [3.534, 3.162, 14.001], [9.567, 7.906, 13.641], [0.444, 3.262, 14.048], [9.252, 5.818, 6.418], [8.962, 2.128, 6.904], [5.219, 7.042, 11.49], [0.754, 3.885, 15.505], [9.746, 4.379, 5.775], [3.961, 7.389, 9.132], [6.796, 8.162, 7.68], [7.65, 5.815, 6.824], [4.055, 0.388, 8.259], [0.745, 3.134, 7.681], [1.3, 9.387, 11.651], [5.244, 6.622, 21.194], [10.388, 5.076, 16.212], [5.4, 0.359, 17.324], [8.714, 5.734, 17.346], [5.243, 2.738, 22.668], [6.967, 8.201, 18.632], [3.493, 4.034, 22.298], [4.137, 1.414, 14.601], [1.744, 2.739, 22.67], [6.995, 9.285, 22.295], [10.494, 0.255, 20.909], [6.993, 2.784, 20.713], [9.677, 9.449, 15.648], [5.246, 7.99, 22.665], [5.243, 10.43, 22.72], [3.932, 1.677, 16.637], [3.492, 2.783, 20.713], [1.66, 6.261, 17.052], [3.494, 9.285, 22.295], [8.337, 6.655, 19.07], [6.991, 4.034, 22.297], [0.032, 2.344, 18.459], [8.661, 9.333, 18.683], [5.295, 3.959, 18.687], [3.494, 0.256, 20.906], [10.493, 0.392, 17.804], [8.742, 6.62, 21.195], [10.497, 8.035, 20.709], [6.485, 8.191, 14.56], [8.687, 1.594, 19.063], [10.494, 9.282, 22.296], [1.857, 1.907, 19.121], [3.495, 5.507, 20.908], [3.48, 7.146, 16.93], [5.052, 1.446, 19.036], [1.743, 6.62, 21.193], [0.913, 2.807, 16.671], [3.018, 4.634, 17.722], [6.957, 1.538, 17.312], [8.744, 7.989, 22.666], [8.743, 10.431, 22.724], [7.218, 3.098, 18.566], [1.956, 6.789, 19.066], [5.188, 9.338, 18.586], [10.494, 2.782, 20.715], [8.664, 0.261, 16.995], [0.165, 8.912, 18.76], [3.556, 2.838, 18.494], [2.054, 9.475, 18.537], [5.245, 1.371, 21.195], [3.495, 8.034, 20.711], [1.743, 5.18, 22.72], [5.243, 5.18, 22.722], [5.12, 5.532, 17.382], [1.743, 1.37, 21.197], [8.745, 2.74, 22.67], [0.799, 7.491, 15.367], [7.061, 4.568, 17.117], [8.74, 5.18, 22.724], [6.992, 5.506, 20.908], [10.45, 7.245, 17.724], [6.997, 8.035, 20.71], [1.743, 7.989, 22.664], [6.996, 0.258, 20.907], [1.744, 10.43, 22.723], [3.486, 8.171, 18.677], [10.492, 4.034, 22.299], [7.043, 9.466, 16.764], [5.207, 6.795, 19.088], [9.158, 3.972, 18.374], [8.746, 1.372, 21.198], [10.491, 5.507, 20.91], [5.251, 8.996, 14.226], [2.098, 4.894, 15.24], [9.902, 8.027, 15.158], [5.648, 9.999, 13.072], [6.086, 1.791, 14.598], [7.184, 8.001, 15.922], [6.651, 6.997, 17.014], [4.735, 9.911, 15.378], [4.455, 6.964, 12.769], [8.688, 7.223, 15.766], [2.835, 0.39, 13.462]]}, "structure_after_r2SCAN": {"cell_angstrom": [10.5, 10.5, 28.0], "elements": "O O O O O O Si O O O O O Si Si O O Si O O Si O O Si Si O O O Si O Si Si O O O O O Si O O O Si O O Si Si Si O Si Si Si Si Si O O Si Si O O O O O Si O O Si O O O O O O O Hf O Hf Hf O Hf Hf Hf O Hf O O O O O O O Hf Hf O Hf Hf O O O O Hf O O O Hf O O O O Hf O O O O O Hf O O O Hf Hf Hf O Hf O O O Hf Hf O O O O O O O O O O Hf Hf O O O Hf O P O P O O Be O O Be O O", "tags": "11011101000011110100001111110101011001101010001011111001111110011000000121112121222212212121211121221121211211122111211112222122112212222121112211111111111", "positions_angstrom": [[9.689, 3.344, 11.799], [3.233, 0.143, 10.841], [5.738, 10.232, 6.388], [8.082, 3.134, 13.82], [3.643, 5.249, 13.014], [5.006, 2.005, 10.111], [6.43, 6.566, 7.616], [1.146, 7.591, 9.494], [1.25, 0.537, 7.501], [0.655, 1.933, 5.381], [3.642, 8.702, 6.826], [6.142, 5.999, 9.138], [7.785, 1.596, 14.347], [4.8, 6.323, 10.048], [10.049, 1.37, 9.204], [4.196, 7.752, 13.776], [0.728, 7.141, 8.017], [2.333, 2.022, 9.403], [9.621, 7.134, 5.471], [8.644, 1.46, 8.356], [10.139, 5.967, 7.775], [3.02, 0.403, 5.708], [3.645, 4.305, 14.42], [0.616, 2.793, 12.38], [8.201, 5.551, 12.413], [6.864, 0.442, 11.044], [9.885, 7.197, 11.184], [2.68, 5.102, 11.616], [0.461, 9.756, 5.276], [8.235, 3.866, 12.371], [0.999, 1.764, 8.538], [3.713, 5.079, 10.364], [2.16, 6.698, 7.365], [7.784, 8.448, 12.013], [6.995, 3.205, 11.512], [4.944, 6.432, 6.902], [1.363, 0.512, 5.885], [7.574, 2.312, 9.231], [1.024, 1.278, 11.961], [7.773, 0.113, 8.13], [3.695, 1.135, 9.65], [8.379, 9.39, 5.959], [8.776, 1.258, 15.568], [7.14, 9.61, 7.016], [4.124, 10.233, 6.766], [3.674, 7.267, 7.537], [8.107, 0.376, 13.259], [10.28, 2.947, 6.366], [0.935, 7.663, 11.075], [8.746, 7.131, 12.315], [2.104, 0.02, 12.026], [6.602, 1.982, 10.487], [1.882, 6.501, 11.719], [0.056, 8.493, 7.422], [9.87, 8.713, 5.969], [7.196, 9.952, 12.298], [1.757, 3.813, 11.794], [4.844, 4.747, 15.34], [3.648, 2.795, 13.907], [9.636, 7.548, 13.619], [0.513, 2.896, 13.999], [9.252, 5.818, 6.418], [8.962, 2.128, 6.904], [5.18, 6.858, 11.495], [0.853, 3.452, 15.466], [9.746, 4.379, 5.775], [3.961, 7.389, 9.132], [6.796, 8.162, 7.68], [7.65, 5.815, 6.824], [4.055, 0.388, 8.259], [0.745, 3.134, 7.681], [1.304, 9.107, 11.726], [5.314, 6.092, 21.155], [10.474, 4.62, 16.18], [5.45, -0.127, 17.309], [8.787, 5.243, 17.295], [5.314, 2.208, 22.629], [7.028, 7.695, 18.594], [3.564, 3.504, 22.259], [4.23, 1.061, 14.577], [1.814, 2.209, 22.631], [7.065, 8.756, 22.256], [10.564, -0.274, 20.87], [7.064, 2.255, 20.674], [9.734, 9.006, 15.655], [5.316, 7.461, 22.626], [5.314, 9.901, 22.681], [4.018, 1.247, 16.603], [3.562, 2.254, 20.674], [1.741, 5.801, 17.017], [3.564, 8.755, 22.256], [8.399, 6.141, 19.019], [7.062, 3.505, 22.258], [0.124, 1.853, 18.397], [8.712, 8.851, 18.667], [5.376, 3.445, 18.639], [3.564, -0.273, 20.867], [10.56, -0.086, 17.769], [8.812, 6.091, 21.156], [10.568, 7.505, 20.67], [6.57, 7.814, 14.51], [8.761, 1.105, 19.01], [10.564, 8.752, 22.258], [1.928, 1.421, 19.08], [3.565, 4.977, 20.869], [3.534, 6.696, 16.888], [5.084, 0.928, 19.011], [1.814, 6.091, 21.154], [1.027, 2.358, 16.617], [3.131, 4.15, 17.652], [6.993, 1.055, 17.297], [8.814, 7.46, 22.627], [8.814, 9.902, 22.686], [7.303, 2.615, 18.536], [2.046, 6.248, 19.03], [5.25, 8.824, 18.55], [10.565, 2.252, 20.676], [8.711, -0.2, 16.985], [0.214, 8.44, 18.742], [3.629, 2.352, 18.456], [2.113, 8.971, 18.558], [5.315, 0.842, 21.156], [3.565, 7.504, 20.672], [1.814, 4.65, 22.682], [5.314, 4.651, 22.683], [5.194, 5.031, 17.332], [1.814, 0.841, 21.158], [8.815, 2.21, 22.631], [0.855, 7.05, 15.336], [7.13, 4.078, 17.079], [8.81, 4.651, 22.685], [7.063, 4.977, 20.869], [10.527, 6.775, 17.707], [7.068, 7.506, 20.671], [1.814, 7.459, 22.625], [7.066, -0.271, 20.868], [1.815, 9.9, 22.684], [3.55, 7.672, 18.653], [10.563, 3.505, 22.26], [7.108, 8.991, 16.746], [5.276, 6.276, 19.041], [9.238, 3.484, 18.322], [8.816, 0.842, 21.159], [10.562, 4.977, 20.871], [5.341, 8.633, 14.197], [2.188, 4.471, 15.192], [9.964, 7.596, 15.141], [5.717, 9.658, 13.05], [6.172, 1.465, 14.583], [7.248, 7.549, 15.885], [6.712, 6.521, 16.954], [4.84, 9.55, 15.348], [4.448, 6.652, 12.771], [8.756, 6.769, 15.723], [2.892, 0.096, 13.429]]}, "run_times": ["melt and quench of 2 cells with the learned potential PET-MAD, 64 runs (155 atoms): 3,953 to 5,178 s each on 4 vCPUs (AMD EPYC).", "r²SCAN relaxation, 128 runs (155 atoms): 99 to 904 s each on 16 vCPUs (AMD EPYC, Intel Xeon).", "HSE06 single point, 3 runs (155 atoms): 358 to 512 s each on 16 vCPUs (AMD EPYC)."]}